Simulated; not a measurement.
{"formula": "HfNb2Fe", "space_group": "Cmcm", "property": "magnetic moments under pressure", "method": {"name": "r²SCAN, from cells of slightly less and more volume with the shape and atoms relaxed, at 0 K", "program": "dft", "known_error": "In our tests of r²SCAN on three strongly magnetic metals, the net moment's fall with pressure was within 12% of the measured one in two of them, but three times too small in YFe₂, and in 29 crystals whose d ln m/d ln V was 1 or more, another meta-GGA found no magnetic order in half, and typically differed by a factor of two in the rest."}, "notes": ["The values leave out spin–orbit coupling.", "The remaining notes are on the crystal's structure and ground state.", "r²SCAN puts the magnetic metals Cr, Fe and Co too low in energy beside many of their compounds, so one that has been made can seem unstable, most of all where that element is among its competing phases.", "r²SCAN can give a metal moments that are too large, or that the real one lacks, and can choose the wrong order."], "caution": "The crystal's structure or ground state is in some doubt; see the notes after the results.", "structure": {"cell": {"a": 3.116, "b": 10.126, "c": 8.792}, "sites": [["Hf", "4c", 0, 0.0827, 0.25], ["Nb", "8f", 0, 0.3666, 0.0497], ["Fe", "4c", 0, 0.7936, 0.25]], "relaxed_in": "r²SCAN", "starting_structure": "a calculated one from the Alexandria database"}, "values": {"log_moment_slope_with_log_volume": 5.45, "hydrostatic_bulk_modulus_GPa": 153}, "ground_state": {"method": "r²SCAN", "program": "dft", "energy_above_hull_meV_per_atom": 149, "magnetic_order": "ferromagnetic", "kind_of_order_is_decided_in_this_method": false}, "notes_on_the_results": {"notes": ["With 2% less and more volume (steps of 0.02 in ln V), and the shape and atoms relaxed, in the same magnetic order, the pressure changes by +3.18 and −2.93 GPa, which is a bulk modulus of 153 GPa. Each 1% of volume changes a by 0.34%, b by 0.36% and c by 0.30%.", "The integral of the spin density's size, which is 0.39 μB per atom, changes by −10.52% when squeezed and by +11.28% when stretched, so d ln m/d ln V is 5.45. The net moment changes by −0.035 and +0.036 μB per formula unit.", "The remaining notes are on the crystal's structure and ground state.", "The magnetic order is undecided, since the lowest states are too close to rank with confidence."]}, "run_times": {"this_property": ["r²SCAN relaxation in a fixed cell, 8 runs (8 atoms, 648 k-points, spin-polarised): from 16 s (2 steps) to 71 s (4 steps) on 16 vCPUs, summing to 4.1 min."]}}